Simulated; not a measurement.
{"formula": "WRuPd", "space_group": "Cmcm", "property": "optical response and colour of a metal", "method": {"name": "r²SCAN", "program": "dft", "known_error": "In our tests on 21 metals, its reflectance near 633 nm missed the measured one by 4 percentage points in the median, but by 19 to 28 in copper, TiN and AuAl₂, and in an earlier test by 38 in VN."}, "notes": ["The spectrum is that of independent particles, without local fields or spin–orbit coupling. The free electrons' damping isn't calculated, but taken as 0.1 eV. The transitions between bands are smeared by 0.1 eV, and their lifetimes, which would smooth peaks and dips, are left out.", "A reflectance is a flat surface's at normal incidence, and the colour is that of its mirror reflection in daylight. They and ε are means over polarisations. The film is free-standing and has that mean ε, and the sunlight is AM1.5G. The sphere is far smaller than the wavelength, and a value for a range is a mean over photon energy. The dip is the lowest clear local minimum from 390 to 750 nm, and its place is only rough.", "The lowest plasmon is taken as the first energy at which ε₁ rises through zero with an ε₂ under 2, or under 5 if that zero is sharp. The strongest peak of energy loss can lie far higher. Over 8 eV ε₁ often grazes zero, so the plasmon can be many eV wide, and another zero could have counted. Its energy hasn't been tested against measurement."], "structure": {"cell": {"a": 2.832, "b": 14.143, "c": 4.389}, "sites": [["W", "4c", 0, 0.1021, 0.25], ["Ru", "4c", 0, 0.4416, 0.25], ["Pd", "4c", 0, 0.7728, 0.25]], "relaxed_in": "r²SCAN", "starting_structure": "a calculated one from the Alexandria database"}, "values": {"unscreened_plasma_energy_of_free_electrons_eV": 4.44, "least_unscreened_plasma_energy_over_polarisations_eV": 2.89, "polarisation_of_plasmon_and_onset": "along a", "lowest_plasmon_eV": 10.53, "interband_onset_eV": null, "reflectance_percent": {"450 nm": 59, "550 nm": 61, "633 nm": 62, "650 nm": 62}, "permittivity_at_633_nm": {"ε1": 2.4, "ε2": 38}, "dip_in_reflectance": {"wavelength_nm": 460, "reflectance_percent": 58}, "interband_ε2": {"0.5 eV": 63, "0.75 eV": 50, "1 eV": 58, "1.25 eV": 48, "1.5 eV": 45, "2 eV": 37, "3 eV": 31, "5 eV": 11}, "colour_CIELAB": {"L*": 83, "a*": 0, "b*": 2, "C*": 2}, "sunlight_absorbed_by_an_opaque_piece_percent": 36, "daylight_through_a_10_nm_film_percent": 12, "width_of_hyperbolic_range_eV": 0.0, "absorption_of_a_small_sphere_in_water_um2_per_um3": {"400 to 700 nm": 8.1, "700 to 1350 nm": 2.9}, "mean_interband_ε2_from_800_to_2500_nm": 52}, "ground_state": {"method": "r²SCAN", "program": "dft", "energy_above_hull_meV_per_atom": 64, "magnetic_order": "none"}, "notes_on_the_results": {"notes": ["The free electrons' plasma energy is 4.44 eV (6.0 along a, 2.9 along b and 3.8 along c). The plasmon is given for light polarised along a, where the crystal conducts best. That polarisation's ε₁ first rises through zero at 1.27 eV, but with an ε₂ of 39 that is too damped to count as a plasmon. The lowest zero that is sharp, or has little loss, is the plasmon at 10.53 eV.", "For light polarised along a, the ε₂ of the transitions between bands is already over 1 at 0.3 eV, the lowest energy that is looked at, so no onset is given. A clear window, in which it stays under 1 just above the plasmon, is looked for only where the plasmon lies under 5 eV.", "At 633 nm, depending on the polarisation, it reflects 64% along a, 60% along b and 63% along c, a contrast of 4 points.", "The absorption of a small sphere of it in water has no strong, clear peak between 0.5 and 5 eV, but rises to 38 μm² per μm³ by 5 eV. The sphere's plasmon needs ε₁ near −3.5 and a small ε₂.", "From 1.98 eV to 3.04 eV, ε₁ is negative for one polarisation and positive for another, and that is the widest of several such stretches. But to count as hyperbolic it has to be larger in size than ε₂ in both, and no such range is 0.05 eV wide. Within that stretch it comes nearest at 2.14 eV, where ε is −5.2 + 35i along a, 4.7 + 31i along b and 0.99 + 38i along c."]}, "run_times": {"this_property": ["r²SCAN single point with independent-particle optics (6 atoms, 630 k-points, 315-point k-mesh for the optics, 109 bands, k·p interpolation between the k-points): 71 s on 4 vCPUs (AMD EPYC)."]}}